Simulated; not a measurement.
{"formula": "NbOF3", "space_group": "Cmcm", "property": "point defect", "of": {"defect": "Nb vacancy"}, "method": {"name": "r²SCAN+rVV10 supercell at one k-point, searched from several starting structures in PBEsol, corrected for its size, and set against HSE06's band edges", "program": "VASP 6.6.1, with our DFT code for the band edges and the permittivity, and pydefect 0.10.1 for the correction"}, "notes": ["Charges from +3 to −5 were calculated, in a supercell of 80 atoms whose images lie 11.1 Å apart. There, at one mean-value k-point, away from Γ, VASP relaxed 57 defect structures with PBEsol, and then, with r²SCAN+rVV10, the best at each charge that the defect held. A relaxation stops, often at its first step in the second functional, once it is predicted to gain under 4 meV more in the first or 8 meV in the second, and that gain is counted. One that runs out of steps may have up to 50 meV left. The size correction (after Kumagai and Oba) uses a static permittivity of 5 to 161 by axis.", "Only the nearest neighbours are listed, so longer bonds may be left out.", "The remaining notes are on the crystal's structure and ground state.", "In a wide-gap oxide of Ti, V, Nb, Ta, Mo or W, the gap in r²SCAN+rVV10 is typically 0 to 15% below the measured edge of absorption, by our tests."], "caution": "Some of these results are doubtful; see the notes after them.", "values": {"stable_charges": null, "transition_levels": null}, "structure": {"cell": {"a": 8.184, "b": 5.575, "c": 5.615}, "sites": [["Nb", "4c", 0, 0.2236, 0.25], ["O", "4a", 0, 0, 0], ["F", "4b", 0, 0.5, 0], ["F", "8g", 0.224, 0.2902, 0.25]], "relaxed_in": "r²SCAN+rVV10", "starting_structure": "a calculated one from the Open Quantum Materials Database"}, "ground_state": {"method": "r²SCAN+rVV10", "program": "our DFT code", "energy_above_hull_meV_per_atom": 0, "magnetic_order": "none"}, "notes_on_the_results": {"notes": ["The band edges are HSE06's, by our DFT code, 4.0 eV apart. Aligned by the mean electrostatic potential, HSE06's valence-band top lies 0.71 eV below r²SCAN+rVV10's, and its conduction-band bottom 0.36 eV above r²SCAN+rVV10's, whose gap is 2.98 eV with the supercell's settings. Unless it is said below, a deep level stays put while those edges move, so its depth changes by that edge's shift.", "The defect's levels aren't settled, since at a charge of +3, +1, 0, −1, −3 and −5 a run didn't finish or didn't settle.", "The study goes on without counting those runs of the defect, so none of the numbers below is settled. That leaves no calculated state at a charge of +3 and −5, though one there may be stable. It may lie far lower, so any formation energy below may be far too high, and any charge beyond those that were calculated is a guess. As the Fermi level rises through the gap, the defect's charge goes from +1 to 0, then −4. (+1/0) lies 1.04 eV above the valence-band top and 3.01 eV below the conduction-band bottom. (0/−4) lies 2.80 eV above the valence-band top and 1.24 eV below the conduction-band bottom. It takes more than one electron at once (negative U), and there the charge −1 lies 1.42 eV higher, −2 lies 0.45 eV higher and −3 lies 0.41 eV higher.", "At a charge of −4, with one unpaired electron and 85% of the atoms' spin on two O, one F atom nearby moves 1.0 Å away from the site, and then has 1 Nb at 1.94 Å, while one other F atom moves 1.0 Å away from the site. At a charge of 0, with one unpaired electron and 90% of the atoms' spin on two O, one F atom nearby moves 2.9 Å, into the empty site, and then has 1 Nb at 1.85 Å, and 3 atoms have between them formed 1 O–O bond of 1.21 Å and 1 F–O bond of 1.58 Å. At a charge of +1, one F atom nearby moves 2.9 Å, into the empty site, and then has 1 Nb at 1.87 Å, while one other F atom moves 1.8 Å towards the site, and 3 atoms have between them formed 1 O–O bond of 1.17 Å and 1 F–O bond of 1.56 Å.", "Formation energy, not settled: 6.07 eV with the Fermi level in mid-gap (5.03 eV at the valence-band top and 1.09 eV at the conduction-band bottom), under the conditions of growth that favour the defect most, with a chemical potential, counted from the element at 0 K, of −8.12 eV for Nb, in equilibrium with O₂ gas at 1000 K and 1 bar and solid NbF₅ from the Materials Project. Under the conditions that favour it least, it costs 7.06 eV more.", "At a charge of −4 the defect can capture a hole from the valence-band top, which frees 2.39 eV. Its luminescence isn't settled, since its levels aren't, so these numbers are only for information. The atoms then move, by 5.4 amu^½ Å in mass-weighted distance, and give 2.40 eV to phonons, which is more than that, so it gives off no light. Of that relaxation, 0.35 eV is the correction for the cell's size, mostly for the ions' polarisation beyond it. The motion and its forces are only those within the cell. By the forces that set off that motion, the phonons' mean energy is 16 meV, and so the Huang–Rhys factor is 148. The two states' parabolas cross 0.00 eV up, which is the classical barrier to capture without light. Any error in HSE06's gap passes into these energies. This capture is at the level (−3/−4), 2.39 eV above the valence-band top and 1.65 eV below the conduction-band bottom. That isn't among the levels above, since the state at a charge of −3 misses being stable by 0.41 eV where it comes nearest. In that state, one F atom nearby moves 1.1 Å away from the site, and then has 1 Nb at 1.95 Å, while one other F atom moves 1.1 Å away from the site, and two O have formed a bond of 1.36 Å.", "At a charge of +3, +1, 0, −1, −2, −3 and −5 at least one starting structure didn't settle, or rearranged the whole cell, and is left out. At a charge of −3 or above, the vacancy's holes can bond the anions around it in many ways. So further starting structures brought those anions together, or moved one towards the empty site. The most promising new structures, if any, were also relaxed in r²SCAN+rVV10, and count where it finds them clearly lower. A still lower one isn't ruled out."], "on_the_method": {"known_error": "This sort of defect wasn't checked systematically, but donors' levels deeper than 0.1 eV were 0.4 eV from measured ones on average, and anion vacancies' 0.6 eV; formation energies were 0.5 eV off for Schottky and Frenkel pairs, nearly all in halides, and a like calculation of neutral oxygen vacancies was 0.8 eV off."}}, "run_times": {"this_property": ["Our DFT code, r²SCAN single point, 2 runs (10 atoms): 5 s (72 k-points) and 8 s (300 k-points) on 4 vCPUs (AMD EPYC).", "Our DFT code, r²SCAN single point with band energies, 2 runs (10 atoms, 72 k-points): 7 s (bands at 4 k-points) and 9 s (bands at 92 k-points) on 4 vCPUs (AMD EPYC).", "Our DFT code, HSE06 single point (10 atoms, 48 k-points): 16 s on 16 vCPUs (AMD EPYC).", "Our DFT code, r²SCAN single point with band energies (10 atoms, 180 k-points, bands at 4 k-points): 6 s on 4 vCPUs (AMD EPYC).", "Our DFT code, r²SCAN DFPT Γ-point phonons, permittivity and Born charges with their ground state (10 atoms, 72 k-points, further k-points of its own for the field's response): 31 s on 16 vCPUs (AMD EPYC).", "pydefect, finite-size charge corrections, 43 runs: 2 to 3 s each on 4 vCPUs, summing to 1.9 min.", "Its runs, timed or not, include those on the perfect crystal, and any on an element, but not those behind its hull of competing phases."]}}